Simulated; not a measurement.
{"formula": "MgCdSn2P4", "space_group": "I-4", "property": "effective masses", "method": {"name": "r²SCAN+rVV10 without spin–orbit coupling or phonons, as the bare bands' conductivity masses, averaged over each edge's carriers at 300 K", "program": "The DFT code and BoltzTraP2 26.3.1", "known_error": "In our tests against HSE06 with spin–orbit coupling, r²SCAN's mean masses were 8% off for the electrons of 12 semiconductors and 13% off for the holes of nine, which were mostly too light."}, "notes": ["A carrier's mass is the harmonic mean over directions.", "The distance to the next band is the least at one k-point, among the states within 0.1 eV of the edge.", "Spin–orbit coupling on its heavy atoms can change the masses markedly.", "The remaining notes are on the crystal's structure and ground state.", "The gap in r²SCAN+rVV10 is typically 20 to 30% too narrow, by our tests."], "values": {"electron_mass_mₑ": 0.14, "electron_masses_by_direction_mₑ": {"in the ab plane": 0.13, "along c": 0.15}, "electron_density_of_states_mass_mₑ": 0.13, "effective_density_of_conduction_states_at_300_K_per_cm3": 1.2e+18, "conduction_bottom_at": "Γ", "distance_to_the_next_conduction_band_eV": 0.48, "hole_mass_mₑ": 0.55, "hole_masses_by_direction_mₑ": {"in the ab plane": 0.56, "along c": 0.52}, "hole_density_of_states_mass_mₑ": 0.86, "effective_density_of_valence_states_at_300_K_per_cm3": 2e+19, "valence_top_at": "Γ", "distance_to_the_next_valence_band_eV": 0.0}, "structure": {"cell": {"a": 5.9, "c": 11.491}, "sites": [["Mg", "2a", 0, 0, 0], ["Cd", "2c", 0, 0.5, 0.25], ["Sn", "2b", 0, 0, 0.5], ["Sn", "2d", 0, 0.5, 0.75], ["P", "8g", 0.2447, 0.2529, 0.6236]], "relaxed_in": "r²SCAN+rVV10", "starting_structure": "a calculated one from the Open Quantum Materials Database"}, "ground_state": {"method": "r²SCAN+rVV10", "program": "dft", "energy_above_hull_meV_per_atom": 0, "magnetic_order": "none"}, "run_times": {"this_property": ["r²SCAN+rVV10 single point with band energies (8 atoms, 4×4×4 k-mesh, bands at 39 k-points): 12 s on 4 vCPUs (AMD EPYC).", "r²SCAN+rVV10 single point with band energies, 5 runs (8 atoms, 4×4×4 k-mesh): from 10 s (bands at 197 k-points) to 17 s (bands at 320 k-points) on 16 vCPUs (AMD EPYC), summing to 70 s.", "BoltzTraP2, band interpolation and Boltzmann transport (8 atoms, 5 bands, 735 irreducible k-points): 25 s on 4 vCPUs (AMD EPYC).", "Together these used 21 vCPU-minutes."]}}